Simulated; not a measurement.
{"formula": "KAg2PS4", "space_group": "I-42m", "property": "Seebeck coefficient against doping and temperature", "of": {"carriers": "holes"}, "method": {"name": "Boltzmann equation at a constant relaxation time, on HSE06's bands with spin–orbit coupling, as our own script fitted them to its levels and r²SCAN's", "program": "The DFT code and BoltzTraP2 26.3.1", "known_error": "In our only tests with gaps over 1 eV in r²SCAN, on three oxides and TiCoSb, whose gaps reach 2.2 eV, it fell short of all 14 measured coefficients, typically by a third."}, "notes": ["BoltzTraP2 interpolated the bands from 113 k-points that symmetry leaves distinct, and misses further points near the edges by about 1 meV.", "Each mass is that of one parabolic band with as many holes and the same conductivity or Seebeck coefficient.", "The values without an axis are for grains of all orientations side by side.", "While one sign of carrier conducts, the coefficient depends on how the relaxation time changes with energy, and not on its length. The second set of values has scattering in proportion to the density of states, which in doped crystals missed measurements by more, nearly always falling short, and sometimes had the wrong sign.", "Doping only moves the Fermi level in the static crystal's bands, which is crude at 10²¹ per cm³. Phonon drag and polarons are left out, and whether the crystal can be so doped or so heated isn't calculated.", "The remaining notes are on the crystal's structure and ground state.", "r²SCAN puts Cu's and Ag's filled d levels too high, so such a compound's gap is typically 0.6 to 1.1 eV too narrow, and can close."], "structure": {"cell": {"a": 6.632, "c": 8.247}, "sites": [["K", "2a", 0, 0, 0], ["Ag", "4d", 0, 0.5, 0.25], ["P", "2b", 0, 0, 0.5], ["S", "8i", 0.1813, 0.1813, 0.3601]], "relaxed_in": "r²SCAN", "starting_structure": "a measured one from the Crystallography Open Database"}, "values": {"net_doping_per_cm3": [1e+18, 1e+19, 1e+20, 1e+21], "seebeck_coefficient_microvolt_per_K": {"300 K": [419, 228, 80, 56], "600 K": [529, 334, 170, 94], "900 K": [621, 425, 247, 122]}, "seebeck_coefficient_with_scattering_by_density_of_states_microvolt_per_K": {"300 K": [366, 179, 42, 2], "600 K": [455, 259, 83, 0], "900 K": [514, 317, 132, 15]}, "seebeck_coefficient_by_axis_microvolt_per_K": {"a": {"300 K": [420, 229, 81, 53], "600 K": [530, 335, 169, 91], "900 K": [619, 423, 244, 119]}, "c": {"300 K": [418, 226, 79, 61], "600 K": [528, 334, 172, 102], "900 K": [625, 429, 252, 129]}}, "conductivity_over_relaxation_time_1e18_per_ohm_m_s": {"300 K": [0.048, 0.47, 4.4, 32], "600 K": [0.044, 0.43, 4.0, 29], "900 K": [0.038, 0.37, 3.5, 27]}, "conductivity_over_relaxation_time_by_axis_1e18_per_ohm_m_s": {"a": {"300 K": [0.049, 0.48, 4.5, 32], "600 K": [0.045, 0.44, 4.1, 29], "900 K": [0.038, 0.38, 3.6, 27]}, "c": {"300 K": [0.047, 0.46, 4.1, 31], "600 K": [0.042, 0.41, 3.8, 29], "900 K": [0.036, 0.36, 3.4, 27]}}, "fermi_level_below_the_valence_band_top_eV": {"300 K": [-0.06, 0.01, 0.13, 0.35], "600 K": [-0.18, -0.06, 0.1, 0.33], "900 K": [-0.34, -0.16, 0.04, 0.3]}, "conductivity_mass_in_electron_masses": {"300 K": [0.59, 0.59, 0.65, 0.89], "600 K": [0.64, 0.65, 0.7, 0.96], "900 K": [0.75, 0.75, 0.8, 1.0]}, "seebeck_mass_in_electron_masses": {"300 K": [0.56, 0.57, 0.6, 1.9], "600 K": [0.66, 0.67, 0.79, 1.7], "900 K": [0.89, 0.91, 1.0, 1.5]}, "highest_power_factor_over_relaxation_time_1e10_W_per_m_K2_s": {"300 K": 9.9, "600 K": 26, "900 K": 40}, "doping_at_that_power_factor_per_cm3": {"300 K": 9e+20, "600 K": 9e+20, "900 K": 9e+20}, "seebeck_coefficient_at_that_power_factor_microvolt_per_K": {"300 K": 59, "600 K": 98, "900 K": 129}, "with_a_coefficient_of_at_least_100_microvolt_per_K": {"highest_power_factor_over_relaxation_time_1e10_W_per_m_K2_s": {"300 K": 3.0, "600 K": 26}, "doping_at_that_power_factor_per_cm3": {"300 K": 4e+19, "600 K": 9e+20}, "seebeck_coefficient_at_that_power_factor_microvolt_per_K": {"300 K": 129, "600 K": 101}}, "gap_of_these_bands_eV": 2.27}, "ground_state": {"method": "r²SCAN", "program": "dft", "energy_above_hull_meV_per_atom": 0, "magnetic_order": "none"}, "notes_on_the_results": {"notes": ["The bands are r²SCAN's, corrected by a fit to HSE06's own levels at 51 k-points. Near the edges the fit misses a point that is left out of it by about 2 meV, on average.", "The bands have a gap of 2.27 eV, against a gap of 1.60 eV in r²SCAN with spin–orbit coupling.", "Within 0.3 eV of their top, the valence bands have maxima at the zone-boundary point k = (0, 0, 1) (one valley) and at the zone-boundary point k = (0.5, 0, 0.5) (4 valleys, 0.25 eV lower). Here k is in the reciprocal axes of the conventional cell. Valleys with a barrier of under 15 meV between them count as one.", "The highest power factor is sought among the dopings of 10¹⁷ to 10²¹ per cm³ that give the coefficient the carriers' own sign, and leave the Fermi level within 0.5 eV of the gap. At 300 and 600 K its coefficient is under 100 μV/K in size, so the carriers' own conduction of heat would leave a poor thermoelectric."]}, "run_times": {"this_property": ["r²SCAN+SOC single point with band energies, 3 runs (8 atoms, 75 k-points): from 8 s (bands at 35 k-points) to 15 s (bands at 27 k-points) on 16 vCPUs, summing to 37 s.", "r²SCAN+SOC single point with band energies (8 atoms, 75 k-points, bands at 6 k-points): 23 s on 4 vCPUs (Intel Xeon).", "Gaussian-process model of a hybrid's correction to the bands, 3 runs: 1 s each on 4 vCPUs (AMD EPYC), summing to 3 s.", "HSE06+SOC single point with band energies, 2 runs (8 atoms, 3×3×3 k-mesh, light settings): 3.5 min (bands at 20 k-points) and 3.7 min (bands at 25 k-points) on 16 vCPUs (Intel Xeon).", "BoltzTraP2, band interpolation and Boltzmann transport (8 atoms, 8 bands, 113 irreducible k-points): 5 s on 4 vCPUs (AMD EPYC).", "BoltzTraP2, band interpolation and search for valleys (8 atoms, 8 bands, 113 irreducible k-points): 3 s on 4 vCPUs (AMD EPYC).", "Together these used 2.1 vCPU-hours."]}}